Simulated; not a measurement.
{"formula": "SrMg4Zn", "space_group": "Pmma", "property": "plasma frequency and Fermi velocity", "method": {"name": "r²SCAN", "program": "The DFT code and BoltzTraP2 26.3.1", "known_error": "In our tests on 28 metals, its plasma frequencies missed the measured ones by 13% in the median and were mostly too high, most of all in the magnets Fe and FeSn, at 1.7 and 2.6 times the measured."}, "notes": ["BoltzTraP2 interpolated the bands from 5544 irreducible k-points. The sums over the Fermi surface are at 300 K, without spin–orbit coupling. The plasma frequency is Drude's, unscreened. All electrons are taken to have one mean free path λ, which isn't calculated. Correlations that make electrons heavier are left out."], "structure": {"cell": {"a": 8.568, "b": 4.479, "c": 7.977}, "sites": [["Sr", "2e", 0.25, 0, 0.3949], ["Mg", "2a", 0, 0, 0], ["Mg", "2f", 0.25, 0.5, 0.0422], ["Mg", "4j", 0.0643, 0.5, 0.706], ["Zn", "2e", 0.25, 0, 0.7969]], "relaxed_in": "r²SCAN", "starting_structure": "a calculated one from the Alexandria database"}, "values": {"plasma_frequency_eV": 4.37, "rms_fermi_velocity_1e5_m_per_s": 6.35, "resistivity_times_mean_free_path_1e-16_ohm_m2": 17.6, "lowest_plasma_frequency_eV": 3.06, "highest_plasma_frequency_eV": 5.2, "resistivity_times_mean_free_path_along_best_axis_1e-16_ohm_m2": 13.1, "resistivity_times_mean_free_path_along_worst_axis_1e-16_ohm_m2": 30.2}, "ground_state": {"method": "r²SCAN", "program": "dft", "energy_above_hull_meV_per_atom": 9, "magnetic_order": "none"}, "notes_on_the_results": {"notes": ["The plasma frequency is 5.20 eV along b, 4.58 along a and 3.06 along c, with a root mean square of 4.37. On their own k-mesh, these sums have 0.46 states per eV and atom at the Fermi level.", "The resistivity times λ is 13.1 × 10⁻¹⁶ Ω m² along b, 16.3 along a and 30.2 along c, with a harmonic mean of 17.6."]}, "run_times": {"this_property": ["r²SCAN single point with band energies, 13 runs (12 atoms, 160 k-points): from 11 s (bands at 60 k-points) to 56 s (bands at 1,848 k-points) on 16 vCPUs (AMD EPYC), summing to 6.2 min.", "BoltzTraP2, band interpolation and Boltzmann transport, 5 runs (12 atoms, 8 bands): from 5 s (60 irreducible k-points) to 27 s (2,040 irreducible k-points) on 4 vCPUs (Intel Xeon), summing to 57 s.", "BoltzTraP2, band interpolation and Boltzmann transport (12 atoms, 8 bands, 5,544 irreducible k-points): 2.1 min on 32 vCPUs (AMD EPYC).", "Together these used 2.9 vCPU-hours."]}}